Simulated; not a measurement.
{"property": "XPS core-level shifts at a defect", "host": "zinc-blende CdTe", "formula": "CdTe", "space_group": "F-43m", "defect": "Ag on a site of Cd next to a vacancy of Te", "symbol": "Ag_Cd–v_Te(-1)", "charge": -1, "series": ["Core-level shifts of Ag in zinc-blende CdTe", "Core-level shifts of the host's atoms around a guest on a site of Cd next to a vacancy of Te in zinc-blende CdTe"], "method": "Every value is calculated by DFT, and not measured, in the plane-wave PAW program VASP 6.6.1. The cell has 216 sites, on a lattice from r²SCAN in our DFT code, with one mean-value k-point, a cutoff of 320 eV and the PAW files Ag, Cd and Te_GW. The start is the lowest state of this charge in an earlier search of many sites, shapes and spins, in r²SCAN and HSE06. Its relaxation is in the meta-GGA r²SCAN, as a closed shell. That state's bonds, charges and core levels are used to choose at most three atoms, within 5.5 Å of the defect. On that structure, r²SCAN, the screened hybrid HSE06 and the GGA PBEsol give each one's binding energy as the difference of two total energies (ΔSCF), without and with a whole core hole. Its electron leaves the cell, the valence electrons relax, and the atoms and the other core electrons are held. The hole has no spin, and there is no spin–orbit coupling. Such an energy holds a constant of the PAW file, so only its shift is given, from a reference in the same supercell. Our own code aligns each cell with the perfect one by its far atoms' core levels, and takes out the potential of a charged defect's images, as Kumagai and Oba's point charges (Phys. Rev. B 89, 195205) in the crystal's calculated static permittivity. Bader charges are from critic2, with the smooth valence density summed in the whole density's basins, so they can differ from all-electron ones. The warm-ups start from neutral atoms' density, which in a charged cell draws a harmless warning from VASP's mixer (BRMIX).", "definitions": "A positive shift is to a higher binding energy. It's that between two peaks of one sample, with one Fermi level, in the limit of few defects. A defect that moves the Fermi level also moves all the peaks together, which isn't counted. A charged defect's own potential is counted, with no screening by free carriers or by a nearby defect of the other sign. The initial-state part is from the Kohn–Sham core level in the ground state, and the screening part is the rest, which is negative where the electrons screen the hole better than at the reference. The final state is the one that an SCF with a closed shell reached, and there are no satellites, widths or intensities. Few atoms lie beside a dilute defect, so a shift doesn't show that its peak could be seen. A small v is a vacancy.", "lab_check": "This method missed its lab check, whose mark was a mean miss of 25%. On 36 shifts of a host's atom with one or two known bonds changed, r²SCAN's mean miss was 0.63 eV, or 56% of the measured shifts' mean size (59% in HSE06 and 52% in PBEsol). Of the 34 that were measured at 0.3 eV or more, it gave 33 the right sign and 1 almost no shift, but it gave the smaller shift of Si–H in silicon the wrong sign. All are lines of O, C, Si, Ge or As, so no metal's line was checked, and none was measured at a lone defect in a bulk crystal. They are of the same bond at a surface, at an interface or in a film, where its strain, screening and charge differ. Our shift was too large in 13 of the 14 where our defect was charged (mostly O–H), and too small in 15 of the 22 where it was neutral. On 6 shifts between two forms of a guest, mostly in heavily doped or implanted samples, r²SCAN's mean miss was 2.55 eV (89%), with every sign right. Most of that miss is from two shifts in SiO₂ between forms of opposite charge, which it made about 2.5 times too large.", "known_error": "In our tests in r²SCAN, a cell about twice as large moved 35 shifts at 16 charged defects by a mean 0.02 eV (1.5% of their mean size) and at most 0.08, and 12 shifts at 6 neutral ones by a mean 0.04 eV (6%) and at most 0.15, at a deep defect in silicon. A cutoff of 600 eV with harder PAW files for the light elements moved 20 shifts by a mean 0.01 eV (0.7%). Like atoms' core levels in the perfect cells differ by up to 0.04 eV, and mostly by under 0.01, so a shift of under 0.1 eV means little. Searching 61 defects again, with three times the random moves, found a lower state at 7 of their 183 stable charges (4%).", "notes": ["Any electrons in the empty site are counted in its neighbours' Bader charges, and can be shared out unevenly among like atoms, so only their sum is reliable."], "lines": [{"line": "Ag 3d", "atom": "Ag1", "which": "the defect's own Ag", "neighbours_in_r²SCAN": "3 Te at 2.71 to 2.72 Å", "Bader_charge_in_r²SCAN_e": 0.12, "against": "the line of Ag_Cd(-1) in the same crystal", "shift_eV": {"r²SCAN": 0.36, "HSE06": 0.37, "PBEsol": 0.29}, "agreement_between_methods": "The three methods agree on the sign. They span 0.08 eV, or 24% of their mean size.", "parts_in_r²SCAN_eV": {"initial_state": 0.22, "screening": 0.14}, "alignment_and_images_included_in_r²SCAN_eV": -0.04, "reference_sites_in_r²SCAN": [{"neighbours": "4 Te at 2.79 Å", "Bader_charge_e": 0.14}], "shift_in_r²SCAN_in_a_cell_of_304_sites_eV": 0.36}, {"line": "Cd 3d", "atom": "Cd2", "which": "the Cd whose bonds the defect changes most, or one of several such, which is on or near a site of its own, 2.0 Å from the nearest part of the defect", "neighbours_in_r²SCAN": "1 Cd at 2.82 Å and 3 Te at 2.99 to 3.15 Å", "Bader_charge_in_r²SCAN_e": 0.38, "against": "the line of Cd in the perfect crystal", "shift_eV": {"r²SCAN": -0.51, "HSE06": -0.51, "PBEsol": -0.48}, "agreement_between_methods": "The three methods agree on the sign. They span 0.03 eV, or 6% of their mean size.", "parts_in_r²SCAN_eV": {"initial_state": -0.48, "screening": -0.03}, "alignment_and_images_included_in_r²SCAN_eV": -0.22, "reference_sites_in_r²SCAN": [{"neighbours": "4 Te at 2.84 Å", "Bader_charge_e": 0.6}], "shift_in_r²SCAN_in_a_cell_of_304_sites_eV": -0.48}, {"line": "Te 3d", "atom": "Te4", "which": "the Te whose bonds the defect changes most, or one of several such, which is on or near a site of its own, 2.7 Å from the nearest part of the defect", "neighbours_in_r²SCAN": "1 Ag at 2.71 Å and 3 Cd at 2.81 to 2.82 Å", "Bader_charge_in_r²SCAN_e": -0.54, "against": "the line of Te in the perfect crystal", "shift_eV": {"r²SCAN": -0.44, "HSE06": -0.46, "PBEsol": -0.4}, "agreement_between_methods": "The three methods agree on the sign. They span 0.06 eV, or 14% of their mean size.", "parts_in_r²SCAN_eV": {"initial_state": -0.45, "screening": 0.01}, "alignment_and_images_included_in_r²SCAN_eV": -0.22, "reference_sites_in_r²SCAN": [{"neighbours": "4 Cd at 2.84 Å", "Bader_charge_e": -0.6}], "shift_in_r²SCAN_in_a_cell_of_304_sites_eV": -0.43}], "structure_in_r²SCAN": {"shape": "One Ag lies 0.56 Å from a 4-fold site of Cd, with 3 Te at 2.71 to 2.72 Å. A 4-fold site of Te is empty, 3.40 Å from the Ag. Of the host's other atoms, these have drawn together: Cd–Cd from 4.64 to 2.82 Å.", "largest_force_eV_per_Å": 0.02, "triplet_above_the_closed_shell_at_this_structure_and_k_point_eV": 1.59, "nearest_and_most_shifted_atoms": {"columns": "atom, x, y and z (Å from the defect's middle), Bader charge (e), and initial-state shift (eV; Ag 3d, Cd 3d and Te 3d) from its own site in the perfect crystal, or for one of the defect's own atoms from its reference", "rows": ["Ag1 0.971 -0.985 0.985 +0.12 +0.22", "Cd2 -2.381 1.963 0.025 +0.38 -0.48", "Cd3 -2.385 -0.027 -1.966 +0.38 -0.48", "Te4 -1.016 -2.291 2.290 -0.54 -0.45", "Te5 2.298 1.002 2.285 -0.54 -0.41", "Te6 2.299 -2.284 -1.001 -0.54 -0.41", "Cd7 0.988 2.949 -2.950 +0.57 +0.21", "Cd8 0.611 -3.909 3.909 +0.59 -0.28", "Cd9 3.925 -0.615 3.916 +0.59 -0.26", "Cd10 3.925 -3.916 0.615 +0.59 -0.26", "Te11 -1.090 -2.046 -4.001 -0.60 -0.27", "Te12 -1.090 4.001 2.046 -0.60 -0.27", "Te13 -4.188 4.165 -0.945 -0.61 -0.37", "Te14 -4.189 0.945 -4.166 -0.61 -0.37", "Te15 -4.183 1.005 2.209 -0.61 -0.41", "Te16 -4.185 -2.211 -1.005 -0.61 -0.41"]}, "references": {"Ag_Cd(-1)": "One Ag lies on a 4-fold site of Cd, with 4 Te at 2.79 Å."}, "primitive_cell_Å": ["3.2787 -3.2787 0.0000", "-3.2787 0.0000 -3.2787", "3.2787 3.2787 0.0000"], "supercell_matrix": [[-3, -6, -3], [-3, 0, 3], [-3, 0, -3]], "nearest_image_Å": 19.7}, "run_times": ["r²SCAN relaxation in VASP, with core levels and a triplet's single point, 2 runs (215 to 216 atoms): 3,486 to 4,232 s each on 16 vCPUs (AMD EPYC).", "r²SCAN relaxation of the perfect cell in VASP, with core levels (216 atoms): 1,719 s on 16 vCPUs (AMD EPYC).", "r²SCAN single point in VASP, and its Bader charges in critic2, 3 runs (215 to 216 atoms): 1,563 to 2,111 s each on 16 vCPUs (AMD EPYC, Intel Xeon).", "r²SCAN single points without a core hole and with each, in VASP, from a semilocal warm-up, 4 runs (215 to 216 atoms): 1,744 to 8,480 s each on 16 vCPUs (AMD EPYC, Intel Xeon).", "HSE06 single point without a core hole, in VASP, from a semilocal warm-up, 3 runs (215 to 216 atoms): 4,945 to 6,914 s each on 16 vCPUs (AMD EPYC, Intel Xeon).", "HSE06 single point with a core hole, in VASP, from a semilocal warm-up, 6 runs (215 to 216 atoms): 4,794 to 8,454 s each on 16 vCPUs (AMD EPYC, Intel Xeon).", "PBEsol single points without a core hole and with each, in VASP, from a semilocal warm-up, 4 runs (215 to 216 atoms): 1,318 to 3,418 s each on 16 vCPUs (AMD EPYC, Intel Xeon).", "PBEsol single point without a core hole, in VASP, from a semilocal warm-up (216 atoms): 646 s on 16 vCPUs (Intel Xeon).", "r²SCAN relaxation in VASP, with core levels and a triplet's single point, 2 runs (303 to 304 atoms): 5,666 to 16,404 s each on 32 vCPUs (AMD EPYC).", "r²SCAN relaxation of the perfect cell in VASP, with core levels (304 atoms): 1,314 s on 32 vCPUs (Intel Xeon).", "r²SCAN single points without a core hole and with each, in VASP, from a semilocal warm-up, 4 runs (303 to 304 atoms): 2,415 to 12,897 s each on 32 vCPUs (AMD EPYC, Intel Xeon)."]}